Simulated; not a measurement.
{"formula": "Ta2CrB2", "space_group": "P4/mbm", "property": "orbital make-up of the electronic states", "method": {"name": "r²SCAN, with Löwdin's projections of the states", "program": "our DFT code", "known_error": "In our tests on 61 crystals, our DFT code and VASP agreed within 0.05 eV on a centre and 1 point on a share nine times in ten, but another choice of orbitals often changes a share by 10 to 60% of itself, and typically moves a centre by 0.1 eV, or by 0.3 for an early metal's d and 0.7 for a metal's p."}, "notes": ["Our DFT code projects the states on free atoms' orbitals, made orthogonal by Löwdin's method, and our own script averages over energy, so counts and shares are approximate.", "A shell's centre is the mean energy of the middle 80% of its filled states, over all its element's atoms, and its marks are the means around their 10% and 90% points. Its count includes its share of the bonds, so a formally empty shell has one too.", "Energies are from the Fermi level, and states are counted down to −17 eV. A shell may have gaps between its marks, so its centre is a mean and needn't be a level. Weight in a distant band can pull a mark far out, and the centre too.", "Densities of states are of both spins, and are converged to about 5%, except beside narrow peaks and in dips. Those at the Fermi level are averaged over about 0.1 eV, so beside a steep edge they take in its tail.", "The rest of the states lies in shells that aren't named, such as most elements' outer s, or in no orbital, as between the atoms. Most metals' empty p shells aren't projected on, so their neighbours' counts and shares take in part of that weight.", "These states are calculated without spin–orbit coupling, which would split Ta 5d."], "structure": {"cell": {"a": 5.916, "c": 3.223}, "sites": [["Ta", "4g", 0.1808, 0.6808, 0], ["Cr", "2b", 0, 0, 0.5], ["B", "4h", 0.3889, 0.8889, 0.5]], "relaxed_in": "r²SCAN", "starting_structure": "a calculated one from the Materials Project"}, "values": {"filled_shells": {"Ta 5d": {"electrons_per_atom": 3.9, "centre_eV": -3.37, "lower_mark_eV": -7.3, "upper_mark_eV": -1.2}, "Cr 3d": {"electrons_per_atom": 5.1, "centre_eV": -1.96, "lower_mark_eV": -4.5, "upper_mark_eV": -0.6}, "B 2p": {"electrons_per_atom": 2.6, "centre_eV": -4.07, "lower_mark_eV": -7.6, "upper_mark_eV": -1.9}}, "states_at_the_fermi_level_per_eV_per_atom": 0.27, "mean_states_per_eV_per_atom_in_ranges_from_the_fermi_level": {"−1.5 to 0 eV": 0.47, "−0.3 to 0 eV": 0.34, "0 to 0.3 eV": 0.17, "0 to 1.5 eV": 0.43}, "shares_at_the_fermi_level_percent": {"Cr 3d": 60, "Ta 5d": 27, "B 2p": 11, "the rest": 3}, "states_at_the_fermi_level_per_eV_per_atom_of_its_element": {"Ta 5d": 0.18, "Cr 3d": 0.81, "B 2p": 0.071}}, "ground_state": {"method": "r²SCAN", "program": "our DFT code", "energy_above_hull_meV_per_atom": 0, "magnetic_order": "none"}, "notes_on_the_results": {"notes": ["Within 1.5 eV of the Fermi level the density of states, per eV and atom and averaged over about 0.1 eV, is highest (0.93) at the upper end of that range. Within 1.5 eV of the Fermi level it is lowest (0.15) at +0.15 eV."]}, "run_times": {"this_property": ["Our DFT code, r²SCAN single point with density of states (10 atoms, 396 k-points, 2,420-point k-mesh for the density of states): 8 s on 16 vCPUs (AMD EPYC)."]}}